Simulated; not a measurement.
{"formula": "Hf4CO", "space_group": "I4_1md", "property": "orbital make-up of the electronic states", "method": {"name": "r²SCAN, with Löwdin's projections of the states", "program": "our DFT code", "known_error": "In our tests on 61 crystals, our DFT code and VASP agreed within 0.05 eV on a centre and 1 point on a share nine times in ten, but another choice of orbitals often changes a share by 10 to 60% of itself, and typically moves a centre by 0.1 eV, or by 0.3 for an early metal's d and 0.7 for a metal's p."}, "notes": ["Our DFT code projects the states on free atoms' orbitals, made orthogonal by Löwdin's method, and our own script averages over energy, so counts and shares are approximate.", "A shell's centre is the mean energy of the middle 80% of its filled states, over all its element's atoms, and its marks are the means around their 10% and 90% points. Its count includes its share of the bonds, so a formally empty shell has one too.", "What a shell has below the lowest energy that is counted, as in the 2s bands of N, O and F, is left out, so its count can be short.", "Energies are from the Fermi level, and states are counted down to −12 eV. A shell may have gaps between its marks, so its centre is a mean and needn't be a level. Weight in a distant band can pull a mark far out, and the centre too.", "Densities of states are of both spins, and are converged to about 5%, except beside narrow peaks and in dips. Those at the Fermi level are averaged over about 0.1 eV, so beside a steep edge they take in its tail.", "The rest of the states lies in shells that aren't named, such as most elements' outer s, or in no orbital, as between the atoms. Most metals' empty p shells aren't projected on, so their neighbours' counts and shares take in part of that weight.", "These states are calculated without spin–orbit coupling, which would split Hf 5d."], "values": {"filled_shells": {"Hf 5d": {"electrons_per_atom": 2.9, "centre_eV": -2.35, "lower_mark_eV": -7.0, "upper_mark_eV": -0.6}, "C 2p": {"electrons_per_atom": 3.3, "centre_eV": -3.93, "lower_mark_eV": -5.0, "upper_mark_eV": -2.1}, "O 2p": {"electrons_per_atom": 4.8, "centre_eV": -7.67, "lower_mark_eV": -8.3, "upper_mark_eV": -6.0}}, "states_at_the_fermi_level_per_eV_per_atom": 0.29, "mean_states_per_eV_per_atom_in_ranges_from_the_fermi_level": {"−1.5 to 0 eV": 0.64, "−0.3 to 0 eV": 0.28, "0 to 0.3 eV": 0.44, "0 to 1.5 eV": 0.49}, "shares_at_the_fermi_level_percent": {"Hf 5d": 84, "C 2p": 6, "O 2p": 2, "the rest": 8}, "states_at_the_fermi_level_per_eV_per_atom_of_its_element": {"Hf 5d": 0.36, "C 2p": 0.099, "O 2p": 0.042}}, "structure": {"cell": {"a": 7.588, "c": 6.565}, "sites": [["Hf", "8b", 0, 0.2053, 0], ["Hf", "8b", 0, 0.2055, 0.4991], ["C", "4a", 0, 0, 0.2452], ["O", "4a", 0, 0, 0.7541]], "relaxed_in": "r²SCAN", "starting_structure": "a calculated one from the Alexandria database"}, "ground_state": {"method": "r²SCAN", "program": "our DFT code", "energy_above_hull_meV_per_atom": 69, "magnetic_order": "none"}, "notes_on_the_results": {"notes": ["Within 1.5 eV of the Fermi level the density of states, per eV and atom and averaged over about 0.1 eV, is highest (1.23) at −1.40 eV. It stays above half of that from −1.58 to −1.02 eV, which reaches beyond those 1.5 eV. Within 1.5 eV of the Fermi level it is lowest (0.25) at −0.10 eV."]}, "run_times": {"this_property": ["Our DFT code, r²SCAN single point with density of states (12 atoms, 7×7×7 k-mesh, 13×13×13 k-mesh for the density of states): 58 s on 16 vCPUs (AMD EPYC)."]}}